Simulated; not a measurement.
{"formula": "Ba4Ga4SnSe12", "space_group": "P-42_1c", "property": "phonon spectrum", "method": {"name": "harmonic phonons by finite displacements in r²SCAN+rVV10", "program": "The DFT code for the forces and phonopy 4.13 for the interpolation, with our own scripts for the force constants and sums", "known_error": "In our tests of r²SCAN on insulators without moments, the highest optical frequency at Γ, without any longitudinal shift, was typically 1.3% from the measured one (91 crystals) and the entropy at 298 K 1.2% (62), with nine in ten within about 6 and 4%, but one soft polar mode was 30% too low."}, "notes": ["The force constants are from frozen waves at 6 distinct wavevectors, on a superlattice that is at least 12 Å across.", "The LO–TO splitting is from Born charges and ε∞ found by perturbation theory with r²SCAN.", "The optical frequencies at Γ are without the shift of the longitudinal modes.", "The sums over the modes are given whether or not the crystal survives to each temperature, and leave out anharmonicity and thermal expansion.", "An instability between the calculated wavevectors could be missed, as could a weak one to a uniform strain.", "The Debye temperature is that of a Debye spectrum with the same mean frequency, and can lie far from the usual one, which rests on the sound waves.", "The dispersion's lines are in the reciprocal axes of the conventional cell, and run from Γ up to the wave that doubles the primitive cell. A point with * is interpolated, which is least sure for the lowest branches, and can make a real mode imaginary. At ζ = 0 the longitudinal modes have their shift for that direction. Only the lowest and the highest modes are listed, and … stands for the rest.", "The values leave out spin–orbit coupling.", "The remaining notes are on the crystal's structure and ground state.", "The gap in r²SCAN+rVV10 is typically 20 to 30% too narrow, by our tests.", "With spin–orbit coupling a gap in r²SCAN+rVV10 is usually too narrow, so it needn't be nearer the real one than the gap without."], "caution": "The crystal's structure or ground state is in some doubt; see the notes after the results.", "structure": {"cell": {"a": 13.663, "c": 6.487}, "sites": [["Ba", "8e", 0.0207, 0.3062, 0.4534], ["Ga", "8e", 0.1431, 0.7556, 0.9477], ["Sn", "2a", 0, 0, 0], ["Se", "8e", 0.0138, 0.6417, 0.9559], ["Se", "8e", 0.0919, 0.8947, 0.7422], ["Se", "8e", 0.1961, 0.794, 0.2924]], "relaxed_in": "r²SCAN+rVV10", "starting_structure": "a measured one from the Crystallography Open Database"}, "values": {"has_imaginary_modes": false, "highest_frequency_cm-1": 286, "optical_frequencies_at_gamma_cm-1": [32, 32, 33, 35, 37, 41, 41, 46, 46, 47, 50, 50, 50, 50, 52, 58, 60, 60, 62, 63, 65, 65, 65, 67, 69, 69, 71, 73, 75, 75, 75, 77, 78, 81, 83, 84, 84, 85, 85, 89, 90, 92, 93, 93, 93, 94, 94, 96, 98, 99, 99, 101, 102, 102, 102, 103, 103, 104, 108, 110, 110, 111, 113, 113, 113, 115, 115, 116, 118, 119, 119, 122, 125, 125, 126, 126, 126, 130, 130, 137, 140, 140, 140, 184, 189, 189, 193, 194, 198, 198, 200, 204, 205, 219, 219, 221, 221, 225, 225, 229, 233, 233, 237, 237, 242, 242, 244, 248, 248, 249, 249, 253, 255, 259, 259, 259, 260, 260, 263, 271, 271, 276, 285], "highest_longitudinal_frequency_at_gamma_cm-1": 286, "frequencies_at_zone_boundary_cm-1": {"M": [16, 16, 22, 22, 28, 28, 32, 32, 48, 48, 48, 48, 51, 51, 52, 52, 56, 56, 57, 57, 57, 57, 61, 61, 63, 63, 65, 65, 68, 68, 71, 71, 75, 75, 78, 78, 82, 82, 88, 88, 89, 89, 91, 91, 94, 94, 94, 94, 94, 94, 95, 95, 98, 98, 99, 99, 102, 102, 105, 105, 105, 105, 110, 110, 113, 113, 115, 115, 117, 117, 117, 117, 118, 118, 124, 124, 126, 126, 128, 128, 131, 131, 138, 138, 140, 140, 187, 187, 191, 191, 198, 198, 199, 199, 204, 204, 220, 220, 221, 221, 225, 225, 235, 235, 237, 237, 237, 237, 245, 245, 247, 247, 249, 249, 255, 255, 259, 259, 259, 259, 261, 261, 276, 276, 283, 283], "X": [21, 21, 24, 24, 29, 29, 35, 35, 38, 38, 42, 42, 48, 48, 51, 51, 56, 56, 58, 58, 61, 61, 64, 64, 65, 65, 65, 65, 69, 69, 72, 72, 74, 74, 78, 78, 83, 83, 86, 86, 88, 88, 91, 91, 92, 92, 94, 94, 95, 95, 97, 97, 99, 99, 100, 100, 101, 101, 103, 103, 108, 108, 110, 110, 112, 112, 114, 114, 115, 115, 117, 117, 119, 119, 124, 124, 125, 125, 128, 128, 133, 133, 139, 139, 140, 140, 186, 186, 191, 191, 196, 196, 201, 201, 203, 203, 220, 220, 221, 221, 226, 226, 233, 233, 236, 236, 239, 239, 245, 245, 247, 247, 248, 248, 256, 256, 258, 258, 260, 260, 262, 262, 274, 274, 284, 284], "Z": [37, 37, 44, 44, 45, 45, 46, 46, 50, 50, 50, 50, 54, 54, 55, 55, 58, 58, 64, 64, 65, 65, 66, 66, 71, 71, 71, 71, 72, 72, 75, 75, 80, 80, 81, 81, 83, 83, 84, 84, 86, 86, 89, 89, 90, 90, 94, 94, 95, 95, 96, 96, 97, 97, 100, 100, 101, 101, 103, 103, 103, 103, 108, 108, 108, 108, 109, 109, 112, 112, 116, 116, 122, 122, 123, 123, 125, 125, 135, 135, 136, 136, 138, 138, 139, 139, 186, 186, 192, 192, 193, 193, 196, 196, 203, 203, 224, 224, 225, 225, 230, 230, 233, 233, 234, 234, 235, 235, 246, 246, 248, 248, 250, 250, 256, 256, 263, 263, 263, 263, 266, 266, 268, 268, 271, 271], "R": [39, 39, 40, 40, 45, 45, 46, 46, 52, 52, 53, 53, 54, 54, 56, 56, 62, 62, 63, 63, 64, 64, 66, 66, 70, 70, 70, 70, 72, 72, 75, 75, 77, 77, 80, 80, 83, 83, 86, 86, 87, 87, 89, 89, 90, 90, 92, 92, 95, 95, 96, 96, 97, 97, 101, 101, 101, 101, 102, 102, 104, 104, 108, 108, 108, 108, 110, 110, 111, 111, 114, 114, 120, 120, 124, 124, 126, 126, 135, 135, 137, 137, 137, 137, 139, 139, 186, 186, 192, 192, 193, 193, 196, 196, 203, 203, 225, 225, 225, 225, 229, 229, 233, 233, 234, 234, 235, 235, 245, 245, 249, 249, 251, 251, 257, 257, 261, 261, 262, 262, 268, 268, 269, 269, 270, 270], "A": [42, 42, 42, 42, 43, 43, 46, 46, 47, 47, 51, 51, 56, 56, 56, 56, 61, 61, 61, 61, 64, 64, 68, 68, 70, 70, 71, 71, 71, 71, 78, 78, 79, 79, 79, 79, 79, 79, 84, 84, 89, 89, 90, 90, 90, 90, 95, 95, 95, 95, 96, 96, 98, 98, 98, 98, 103, 103, 103, 103, 103, 103, 106, 106, 108, 108, 108, 108, 112, 112, 115, 115, 119, 119, 125, 125, 125, 125, 135, 135, 138, 138, 138, 138, 138, 138, 186, 186, 193, 193, 193, 193, 195, 195, 203, 203, 225, 225, 225, 225, 230, 230, 234, 234, 234, 234, 234, 234, 245, 245, 250, 250, 250, 250, 257, 257, 260, 260, 262, 262, 269, 269, 269, 269, 270, 270]}, "dispersion_cm-1": {"(ζ, 0, 0)": {"ζ = 0": [0, 0, 0, 32, 32, 33, 35, 37, 41, 41, 47, 47, 47, 50, 50, 51, 51, 52, 58, 60, "…", 263, 271, 276, 282, 285], "ζ = 1/4*": [11, 13, 19, 29, 29, 32, 36, 37, 37, 41, 41, 44, 49, 50, 51, 51, "…", 263, 272, 275, 283, 285], "ζ = 1/2": [21, 21, 24, 24, 29, 29, 35, 35, 38, 38, 42, 42, 48, 48, 51, 51, 56, 56, 58, 58, 61, 61, 64, 64, 65, 65, 65, 65, 69, 69, "…", 258, 258, 260, 260, 262, 262, 274, 274, 284, 284]}, "(ζ, ζ, 0)": {"ζ = 0": [0, 0, 0, 32, 32, 33, 35, 37, 41, 41, 47, 47, 47, 50, 50, 51, 51, 52, 58, 60, "…", 263, 271, 276, 282, 285], "ζ = 1/4*": [10, 16, 25, 28, 28, 31, 33, 34, 39, 41, 44, 46, 49, 50, 51, "…", 262, 273, 275, 282, 284], "ζ = 1/2": [16, 16, 22, 22, 28, 28, 32, 32, 48, 48, 48, 48, 51, 51, 52, 52, 57, 57, 57, 57, 57, 57, 61, 61, 63, 63, 65, 65, 68, 68, "…", 259, 259, 259, 259, 261, 261, 275, 275, 283, 283]}, "(0, 0, ζ)": {"ζ = 0": [0, 0, 0, 32, 32, 33, 35, 37, 41, 41, 47, 47, 47, 50, 51, 51, 52, 52, 58, 60, 60, 62, "…", 263, 267, 271, 271, 276, 286], "ζ = 1/4*": [22, 22, 37, 37, 39, 41, 46, 47, 47, 50, 50, 51, 52, 55, 55, 55, 56, 56, 58, 58, 61, 61, "…", 267, 267, 268, 268, 272, 281], "ζ = 1/2": [37, 37, 44, 44, 45, 45, 46, 46, 50, 50, 51, 51, 54, 54, 55, 55, 58, 58, 64, 64, 65, 65, 66, 66, 71, 71, 71, 71, 72, 72, "…", 263, 263, 263, 263, 266, 266, 268, 268, 271, 271]}}, "density_of_states": {"bin_width_cm-1": 20, "percent_of_modes": [0, 4, 11, 13, 15, 14, 9, 1, 0, 6, 2, 9, 8, 6, 1]}, "mean_frequency_cm-1": 133, "mean_frequency_by_element_cm-1": {"Ba": 78, "Ga": 180, "Sn": 146, "Se": 135}, "debye_temperature_of_the_mean_frequency_K": 256, "widest_gap_cm-1": 43, "branch_groups": [{"branches": 86, "range_cm-1": [0, 141], "kinetic_energy_percent": {"Se": 57, "Ba": 28, "Ga": 12}}, {"branches": 10, "range_cm-1": [184, 205], "kinetic_energy_percent": {"Se": 94}}, {"branches": 30, "range_cm-1": [219, 286], "kinetic_energy_percent": {"Se": 47, "Ga": 45}}], "zero_point_energy_meV_per_atom": 24.8, "vibrational_free_energy_meV_per_atom": {"50 K": 24, "100 K": 17, "200 K": -8, "298 K": -45, "600 K": -202, "1000 K": -470}, "vibrational_entropy_J_per_K_mol_atoms": {"50 K": 6.8, "100 K": 17.0, "200 K": 31.4, "298 K": 40.7, "600 K": 57.7, "1000 K": 70.4}, "isochoric_heat_capacity_J_per_K_mol_atoms": {"50 K": 10.9, "100 K": 18.2, "200 K": 22.7, "298 K": 23.9, "600 K": 24.7, "1000 K": 24.8}, "isochoric_specific_heat_at_298_K_J_per_g_K": 0.265, "mean_on_site_force_constant_N_per_m": {"Ba": 57, "Ga": 162, "Sn": 201, "Se": 107}, "rms_displacement_along_one_axis_at_298_K_Å": {"Ba": 0.124, "Ga": 0.11, "Sn": 0.111, "Se": 0.119}, "rms_displacement_along_one_axis_at_0_K_Å": {"Ba": 0.043, "Ga": 0.044, "Sn": 0.04, "Se": 0.046}, "rms_displacement_by_axis_at_298_K_Å": {"Ba": {"c": 0.115, "perpendicular to c": 0.129}, "Ga": {"c": 0.102, "perpendicular to c": 0.114}, "Sn": {"c": 0.106, "perpendicular to c": 0.113}, "Se": {"c": 0.109, "perpendicular to c": 0.124}}}, "ground_state": {"method": "r²SCAN+rVV10", "program": "dft", "energy_above_hull_meV_per_atom": 0, "magnetic_order": "none"}, "notes_on_the_results": {"notes": ["The zone's boundary is listed only where a wave doubles the cell. The softest mode there has 54% of its kinetic energy on Se, 25% on Ba and 13% on Ga, and moves the atoms mostly perpendicular to c.", "The remaining notes are on the crystal's structure and ground state.", "The ground state's band edges weren't searched for again with spin–orbit coupling, so its gap with that may be too wide."]}, "run_times": {"this_property": ["r²SCAN+rVV10 single point, 145 runs: from 46 s (42 atoms, 32 k-points) to 4.8 min (84 atoms, 16 k-points) on 16 vCPUs, summing to 5.6 h.", "r²SCAN DFPT permittivity and Born charges with their ground state (42 atoms, 12 k-points, further k-points of its own for the field's response): 3.3 min on 16 vCPUs (AMD EPYC).", "phonopy, phonon spectrum and thermal properties from given force constants (42 atoms): 5 s on 4 vCPUs (AMD EPYC).", "phonopy, phonon density of states from given force constants (42 atoms): 2 s on 4 vCPUs (AMD EPYC).", "phonopy, phonon dispersion from given force constants (42 atoms): 2 s on 4 vCPUs (AMD EPYC).", "Together these used 91 vCPU-hours."]}}